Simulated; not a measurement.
{"formula": "Sr2Al2O5", "space_group": "Ima2", "property": "point defect", "of": {"defect": "O vacancy", "site": ["O", "8c", 0.0072, 0.7478, 0.2474]}, "method": {"name": "DD-RSH-CAM supercell at one k-point, with the atoms held where r²SCAN left them after a search in PBEsol, and corrected for its size", "program": "VASP 6.6.1, with our DFT code for the band gap and the permittivities, and pydefect 0.10.1 for the correction", "known_error": "Seven anion vacancies' levels were 0.2 eV from measured ones on average."}, "notes": ["In our tests on nine oxides of Zn, Cd or main-group metals, DD-RSH-CAM's gap was always wider than the measured one, by 0.7 eV on average. So this gap may be too wide, and levels may lie nearer one edge or both than is given.", "The remaining notes are on the crystal's structure and ground state.", "The gap in r²SCAN is typically 20 to 30% too narrow, by our tests."], "caution": "Some of these results are doubtful; see the notes after them.", "values": {"host_band_gap_eV": 6.31, "stable_charges": [2, 1, 0], "further_charges_may_be_stable": true, "transition_levels": [{"charges": "+2/+1", "above_valence_band_eV": 4.28, "below_conduction_band_eV": 2.03}, {"charges": "+1/0", "above_valence_band_eV": 4.96, "below_conduction_band_eV": 1.35}]}, "structure": {"cell": {"a": 14.867, "b": 5.547, "c": 5.423}, "sites": [["Sr", "8c", 0.1116, 0.0122, 0], ["Al", "4a", 0, 0, 0.4963], ["Al", "4b", 0.25, 0.572, 0.0237], ["O", "4b", 0.25, 0.6739, 0.33], ["O", "8c", 0.0072, 0.7478, 0.2474], ["O", "8c", 0.1414, 0.0489, 0.4858]], "relaxed_in": "r²SCAN", "starting_structure": "a calculated one from the Alexandria database"}, "ground_state": {"method": "r²SCAN", "program": "our DFT code", "energy_above_hull_meV_per_atom": 52, "magnetic_order": "none"}, "notes_on_the_results": {"notes": ["Charges from +2 to 0 were calculated, in a supercell of 90 atoms whose images lie 11.4 Å apart. There, at one mean-value k-point, away from Γ, VASP relaxed eight defect structures with PBEsol, and then, with r²SCAN, the best at each charge that the defect held. A relaxation stops, often at its first step in the second functional, once it is predicted to gain under 4 meV more in the first or 8 meV in the second, and that gain is counted. One that runs out of steps may have up to 50 meV left. The size correction (after Kumagai and Oba) uses a static permittivity of 11 to 21 by axis. Of three sites it is on the one that is lowest at a charge of +2, by 1.34 and 2.33 eV in PBEsol. Its other charges were started only there, and on another site its levels may differ.", "VASP then ran DD-RSH-CAM on three of the defect's structures and on the perfect cell, with the atoms held. Those are the states that were stable in r²SCAN or might become so, and the hybrid hasn't tested any other charge. The valence-band top is the perfect cell's highest level, moved by r²SCAN's step from its k-point to the true top, and the gap of 6.3 eV is DD-RSH-CAM's by our DFT code. DD-RSH-CAM's share of exact exchange falls from 100% at short range to 30% at long range, which is the inverse of the crystal's electronic permittivity, and is half way between at 0.3 Å.", "As the Fermi level rises through the gap, the defect's charge goes from +2 to +1, then 0. (+2/+1) lies 4.28 eV above the valence-band top and 2.03 eV below the conduction-band bottom. (+1/0) lies 4.96 eV above the valence-band top and 1.35 eV below the conduction-band bottom. No negative state was found to be stable in the gap.", "Counting from the valence-band top, the study from r²SCAN's energies, in HSE06's gap of 4.6 eV, has (+2/+1) at 3.05 eV; (+1/0) at 3.77 eV. That puts (+2/+1) 1.52 eV and (+1/0) 0.80 eV below HSE06's conduction-band bottom.", "At a charge of +2, its 2 nearest Al (at first 1.94 Å away) move about 0.3 Å outwards. At a charge of +1, with one unpaired electron, its 2 nearest Al (at first 1.94 Å away) move about 0.2 Å outwards. At a charge of 0, its 2 nearest Al (at first 1.94 Å away) move about 0.1 Å outwards.", "No run was made at a negative charge, since the search stops where PBEsol shows no level of the defect's own for more electrons, so such a state isn't ruled out."]}, "run_times": {"this_property": ["Our DFT code, r²SCAN DFPT permittivity and Born charges with their ground state (18 atoms, 36 k-points, further k-points of its own for the field's response): 12 s on 16 vCPUs (AMD EPYC).", "Our DFT code, RPA@r²SCAN dielectric matrix at one q-point with its ground state (18 atoms, 4 k-points, 933 empty bands, 150 eV screening cutoff): 17 s on 16 vCPUs (AMD EPYC).", "Our DFT code, DD-RSH-CAM single point (18 atoms, 32 k-points): 46 s on 16 vCPUs (Intel Xeon).", "Our DFT code, r²SCAN single point (18 atoms, 36 k-points): 7 s on 4 vCPUs (AMD EPYC 9R45).", "Our DFT code, HSE06 single point (18 atoms, 32 k-points): 43 s on 16 vCPUs (Intel Xeon).", "Our DFT code, r²SCAN single point with band energies (18 atoms, 128 k-points, bands at 4 k-points): 37 s on 4 vCPUs (Intel Xeon Platinum 8259CL).", "Our DFT code, r²SCAN DFPT Γ-point phonons, permittivity and Born charges with their ground state (18 atoms, 36 k-points, further k-points of its own for the field's response): 77 s on 4 vCPUs (AMD EPYC).", "pydefect, finite-size charge corrections, 9 runs: 2 to 4 s each on 4 vCPUs (AMD EPYC), summing to 24 s.", "Its runs, timed or not, include those on the perfect crystal, and the semilocal search for the defect's structures."]}}